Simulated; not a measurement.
{"material": "amorphous Si₂N₂O", "defect": "interstitial Li", "method": "These results are calculated by density functional theory, in the hybrid HSE06 unless a key names another functional. The film is modelled by 6 periodic cells, with no surface, which were chosen from 32 for a low energy, a wide gap and few dangling bonds. First the learned potential PET-MAD-S 1.6 quenched 1 from the melt at about 60 K/ps, with springs to keep hot anions from pairing; learned NEP potentials quenched 5 from the melt at about 4 K/ps and a chosen density, with springs against gas molecules, and the learned PET-MAD-S 1.6 annealed those. r²SCAN then aged each by keeping whichever of over 100 local disturbances lowered it, and r²SCAN+rVV10 relaxed it to zero stress. Plain r²SCAN then relaxed its atoms once more. Each site is a random hollow of a cell. The film only relaxes about the defect, and isn't melted or annealed with it, so an impurity that was there during growth may be bonded otherwise. The search can move the defect by a bond or more, and to another place at each charge. Our plane-wave PAW DFT code relaxed each charge at fixed volume and spin, first in r²SCAN (500 eV) from distorted starts and from the neighbouring charges' structures, and then in HSE06 (450 eV) from the best of those, at the k-point (¼, ¼, ¼), with Γ too for the band edges. Spin–orbit coupling and zero-point motion are left out. Charged cells have Kumagai and Oba's correction, and vertical levels that of Gake et al., both in our own code, with the film's dielectric constants from perturbation theory in r²SCAN, at Γ in one to three of its cells.", "known_error": "In our tests, mostly on vacancies, H and main-group guests in oxides and nitrides, a site's thermodynamic level in HSE06 moved by 0.05 eV in VASP at the same structures (root mean square), by 0.2 in a cell four times as large, and by 0.2 with 60% more starts, which moved a mean of six sites by 0.1. Most hardly moved, and a few by 1 eV or more. Those starts moved HSE06's vertical levels by 0.4 eV, and formation energies in both HSE06 and r²SCAN by 0.2, apart from two sites in Si₃N₄. Where we compared them, HSE06's gaps of such cells lay from about 1.5 eV under measured ones (SiO₂ and AlN) to about 1 over (Nb₂O₅), so whether a level near an edge is in a real film's gap isn't settled.", "check_against_measurements": "We found no measured level of an identified defect in an amorphous nitride. In HSE06, eleven vertical levels in amorphous oxides were 0.9 eV from measured absorption, photoemission and detrapping energies (root mean square), which misses our bar of 0.6, though an absorption also has the attraction that these leave out. The error in a change was 1.2 eV, against 2.1 for predicting none. HSE06's thermodynamic levels in two silicate glasses failed against redox potentials in melts: under 80% of pairs were in order, and changes were worse than predicting none. A melt compensates each charge and these cells don't, and the errors follow the defect's charge, by about 1 eV for each unit.", "definitions": "A level is the Fermi level at which two relaxed charges are equal in energy, whatever barrier lies between them. A vertical level keeps the atoms of its first charge, and has no attraction between electron and hole. Each method's edges are its own highest filled and lowest empty levels of the same cell with nothing added. They can be tail states, and they and the film's own traps can lie on the miscoordinated atoms that a fast quench leaves. U is the level at which a charge gains an electron less that at which it loses one. It is given only at sites where every carrier is on or beside the defect, and the spin on the Li changes in both steps with no bond between anions made or broken, so its mean needn't be the difference of the mean levels. A carrier counts as spread if under about half of it lies in a sphere of 15 atoms' volume. So small a cell can't hold a shallow, hydrogen-like state. A state with no unpaired electron is spin-restricted. Each method has its own state of each charge, which is the lowest that it found, except that one with a spread carrier has to be 0.7 eV lower to count, and one with a carrier trapped elsewhere 0.5 eV. Charges that weren't tried can be lower, as the film itself can trap further carriers. A bond is any contact within 0.45 Å of the covalent radii's sum that no third atom bridges at over 80°. Formation energies have the Fermi level at the method's own valence edge, and exchange atoms with bcc Li. They leave out what the glass itself gained, where undoing the defect shows a gain. If the Li held all the change, its formal valence would be the charge. An atom's spin or share is that in its Voronoi cell.", "charges_tried": ["+1", "0"], "site": "4 of 6", "place_angstrom": [7.12, 0.75, 9.87], "the_host_cells_atoms_by_number_of_bonds_in_r2scan": {"N": {"2": 1, "3": 42, "4": 1}, "O": {"2": 21, "3": 1}, "Si": {"4": 43, "5": 1}}, "structure_before_relaxing_made_from_the_r2scan_host": {"lattice_angstrom": [[10.914, -0.054, 0.13], [-0.053, 10.966, 0.241], [0.13, 0.241, 10.804]], "positions_angstrom": {"N1": [7.07, 7.89, 7.65], "N2": [8.35, 8.56, 3.06], "N3": [9.15, 5.31, 3.82], "N4": [4.66, 2.95, 1.29], "N5": [0.16, 7.31, 9.92], "N6": [0.18, 7.77, 3.77], "N7": [9.4, 1.36, 2.13], "N8": [4.72, 7.59, 9.45], "N9": [7.15, 4.11, 5.3], "N10": [1.96, 6.48, 0.44], "N11": [10.13, 6.5, 1.86], "N12": [2.48, 6.41, 8.42], "N13": [0.32, 10.53, 9.38], "N14": [7.04, 9.57, 5.29], "N15": [10.69, 0.41, 7.08], "N16": [4.58, 2.88, 9.33], "N17": [0.65, 8.8, 1.21], "N18": [1.11, 5.06, 3.79], "N19": [4.57, 0.67, 7.57], "N20": [6.7, 1.43, 5.86], "N21": [6.26, 9.37, 9.93], "N22": [10.74, 10.15, 3.73], "N23": [9.74, 8.45, 8.15], "N24": [2.72, 9.41, 2.91], "N25": [6.81, 4.29, 10.28], "N26": [9.08, 0.67, 4.9], "N27": [0.22, 2.04, 4.36], "N28": [8.83, 8.58, 10.92], "N29": [4.14, 2.86, 6.56], "N30": [2.09, 1.67, 8.58], "N31": [4.63, 4.91, 4.65], "N32": [6.81, 4.12, 2.55], "N33": [9.22, 5.74, 6.67], "N34": [9.28, 2.9, 6.58], "N35": [4.42, 7.42, 1.33], "N36": [1.86, 0.17, 0.3], "N37": [9.03, 4.03, 0.93], "N38": [4.16, 11.0, 5.42], "N39": [3.83, 0.69, 2.48], "N40": [4.1, 5.25, 10.42], "N41": [7.07, 0.14, 3.15], "N42": [5.15, 9.08, 3.41], "N43": [2.75, 3.19, 3.56], "N44": [4.99, 5.14, 7.8], "O45": [4.12, 9.87, 0.55], "O46": [9.26, 8.27, 5.68], "O47": [2.71, 5.19, 6.16], "O48": [7.08, 1.91, 0.96], "O49": [8.5, 10.62, 9.13], "O50": [2.2, 10.32, 7.25], "O51": [0.53, 4.55, 7.42], "O52": [0.39, 3.21, 2.02], "O53": [0.66, 7.03, 6.59], "O54": [3.16, 6.91, 3.8], "O55": [2.4, 3.08, 10.89], "O56": [7.64, 10.5, 0.95], "O57": [7.62, 6.35, 1.67], "O58": [9.33, 3.99, 8.99], "O59": [6.92, 3.19, 7.84], "O60": [5.27, 2.46, 3.88], "O61": [7.24, 6.82, 5.12], "O62": [8.61, 6.26, 9.69], "O63": [4.64, 9.01, 7.33], "O64": [10.91, 2.27, 10.65], "O65": [2.31, 8.95, 9.78], "O66": [3.49, 5.1, 2.18], "Si67": [10.14, 1.57, 5.9], "Si68": [4.92, 8.69, 10.79], "Si69": [10.18, 0.81, 3.57], "Si70": [3.12, 10.66, 1.51], "Si71": [9.83, 4.28, 7.47], "Si72": [10.1, 2.67, 1.21], "Si73": [4.06, 10.4, 3.85], "Si74": [8.49, 4.71, 10.17], "Si75": [4.24, 4.56, 6.29], "Si76": [7.34, 8.14, 6.09], "Si77": [5.95, 3.99, 4.05], "Si78": [0.45, 7.12, 0.78], "Si79": [3.76, 2.05, 8.1], "Si80": [3.02, 5.13, 3.75], "Si81": [7.46, 0.29, 4.84], "Si82": [9.49, 7.61, 9.65], "Si83": [1.08, 3.31, 3.5], "Si84": [1.27, 9.93, 10.63], "Si85": [4.96, 1.43, 6.0], "Si86": [6.85, 9.4, 3.58], "Si87": [3.91, 3.59, 10.72], "Si88": [3.82, 10.33, 7.02], "Si89": [7.53, 2.85, 6.39], "Si90": [4.01, 2.37, 2.79], "Si91": [1.83, 7.37, 9.63], "Si92": [4.12, 6.09, 8.93], "Si93": [8.19, 5.49, 5.26], "Si94": [9.91, 10.19, 8.44], "Si95": [7.82, 0.76, 1.75], "Si96": [9.74, 8.76, 4.12], "Si97": [0.96, 9.08, 2.88], "Si98": [5.79, 8.5, 8.45], "Si99": [8.3, 4.97, 2.28], "Si100": [8.69, 7.56, 1.66], "Si101": [5.88, 3.93, 8.82], "Si102": [3.5, 6.02, 0.91], "Si103": [1.57, 5.78, 7.13], "Si104": [6.31, 3.32, 1.07], "Si105": [1.55, 1.88, 10.25], "Si106": [3.93, 7.98, 2.88], "Si107": [10.0, 7.32, 6.88], "Si108": [7.79, 9.88, 10.4], "Si109": [1.26, 0.34, 7.84], "Si110": [10.73, 6.05, 3.49], "Li111": [7.12, 0.75, 9.87]}}, "gap_in_hse06_ev": 4.78, "gap_in_r2scan_ev": 3.81, "levels": [{"charges": "+1/0", "above_valence_edge_in_hse06_ev": 3.56, "below_conduction_edge_in_hse06_ev": 1.22, "above_valence_edge_in_r2scan_ev": 2.8, "notes_on_hse06": ["Here a carrier lies mainly on the film's atoms beyond the defect's first neighbours at charge 0, in a trap that the film has anyway or that the defect made."]}], "states_in_hse06": [{"charge": "+1", "unpaired_electrons": 0, "lowest_of_the_charges_tried_at_fermi_levels": "below 3.56 eV", "formation_energy_in_r2scan_ev": -3.44, "correction_included_in_hse06_ev": 0.35, "bonds_of_the_added_Li": "N at 2.06, N at 2.11, O at 2.30 Å", "unpaired_electrons_tried_in_either_method": [0], "starts": {"HSE06": 1, "r²SCAN": 8}, "largest_force_ev_per_angstrom": 0.015, "relaxed_positions_of_atoms_that_moved_over_0.15_angstrom": {"Li111": [5.45, 0.46, 9.46]}}, {"charge": "0", "unpaired_electrons": 1, "carriers": "some trapped elsewhere in the film", "lowest_of_the_charges_tried_at_fermi_levels": "above 3.56 eV", "formation_energy_in_r2scan_ev": -0.64, "bonds_of_the_added_Li": "N at 2.05, N at 2.10, O at 2.10 Å", "atoms_with_most_spin": [{"atom": "Si73", "spin": 0.57, "from_the_added_atom_angstrom": 5.3, "bonds": "N at 1.70, N at 1.77, N at 1.83 Å"}, {"atom": "N24", "spin": 0.12, "from_the_added_atom_angstrom": 4.8, "bonds": "Si at 1.73, Si at 1.76, Si at 1.79 Å"}], "other_minima": [{"uncorrected_energy_over_this_in_hse06_ev": 0.21, "unpaired_electrons": 1}], "unpaired_electrons_tried_in_either_method": [1], "starts": {"HSE06": 2, "r²SCAN": 14}, "largest_force_ev_per_angstrom": 0.01, "relaxed_positions_of_atoms_that_moved_over_0.15_angstrom": {"N17": [0.4, 8.8, 1.11], "N19": [4.62, 0.7, 7.74], "N24": [2.58, 9.24, 2.58], "N38": [4.33, 11.12, 5.56], "N39": [3.71, 0.61, 2.61], "O45": [4.2, 9.99, 0.51], "Si73": [3.91, 10.35, 4.1], "Si85": [5.08, 1.47, 6.13], "Si97": [0.87, 9.04, 2.76], "Li111": [5.38, 0.41, 9.62]}}]}